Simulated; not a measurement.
{"title": "Selective deposition: H₂ [hydrogen] on what Ru(cymene)(chd) [(1,3-cyclohexadiene)(p-cymene)ruthenium] leaves on TiN(111), with a full layer of O in the places of the next N, and H on one O in three", "notation": "A star marks what is bound to the surface. ·H marks a molecule or ligand that has taken up a hydrogen. cymene is p-cymene and chd is 1,3-cyclohexadiene. Where an atom is called the face's, it may be the fragment's.", "series": [{"series": "Selective deposition: H₂ [hydrogen] on what Ru(cymene)(chd) [(1,3-cyclohexadiene)(p-cymene)ruthenium] leaves on each surface", "what_changes": "the surface"}, {"series": "Selective deposition: H₂ [hydrogen] on what each precursor leaves on TiN(111), with a full layer of O in the places of the next N, and H on one O in three", "what_changes": "the precursor"}, {"series": "Selective deposition: each co-reactant on what Ru(cymene)(chd) [(1,3-cyclohexadiene)(p-cymene)ruthenium] leaves on TiN(111), with a full layer of O in the places of the next N, and H on one O in three", "what_changes": "the co-reactant"}], "method": {"slab": "The slab was cut from the bulk crystal, with 7 atomic layers, of which 4 are Ti. The lowest 3 are held at the bulk's places. A held layer of O covers its back. It carries the product of the fastest first reaction that was found, Ru(cymene)(chd) → Ru(cymene)* + chd, with further changes of bonds. For this record DFT relaxed all but the 48 held atoms of the slab's 137 (RuTi₄₈C₁₀H₁₈N₃₆O₂₄), in a periodic cell of 10.35 by 10.35 Å at 120° (0.93 nm²) that is 30 Å high.", "dft": "Plane-wave PAW DFT, with a cutoff of 540 eV (around which the plane waves fade out), a 3×3 mesh of k-points shifted from Γ by 0.5 and 0.5 of a step, Gaussian smearing of 0.2 eV and a dipole correction. Each gas is one molecule in a box, at the same cutoff. Structures were converged on r²SCAN+rVV10's own forces, to 0.03 eV/Å unless a doubt says otherwise, by our optimiser, in which a learned potential only chooses the next point. Each energy is then a single point with a search for lower electronic states, magnetic ones included. The values in optB88-vdW, rev-vdW-DF2 and RPBE are such single points on r²SCAN+rVV10's structures, and not those methods' own minima or saddles. RPBE has no dispersion term, so can put a state that dispersion binds, as it does a large adsorbed molecule, far too high.", "search_for_poses": "The bound state is the lowest unreacted one that the searches for reactions met, so only places near the reacting sites were tried.", "search_for_reactions": "The sorts of reaction were chosen by rule, from the molecule's groups and the face's sites. Each was searched with the potential PET-MAD (PET-MAD-S 1.6, learned from r²SCAN without spin), with D3(BJ) added, from many docked starts at a few sites of each kind, by climbing from half-made bonds and by driving them. DFT followed the likeliest paths of the likeliest sorts, going by their tops and by how firmly their products are held. A product is its own path's, and a lower one may lie at another site. A saddle has a negative curvature in DFT, and was followed down on both sides. No barrier was searched for between the gas, the bound state and a path's own start, unless its outcome or doubts say so. A lower path, or another reaction altogether, may exist.", "warnings": "The optimiser's points go through the program's interface for dynamics, which can warn of a trajectory's energy whenever the search jumps to an unrelated structure. A real change of electronic state at a given structure shows against its single point, and is then listed as a doubt.", "states": "All of these are r²SCAN+rVV10's, unless a key names another method. An atom's number is its place in the cell, and a bonded neighbour is any atom within about 1.3 times the sum of the covalent radii, which at a saddle can be a mere contact. Energies count from the surface before the step, with any arriving gas far away. An imaginary wavenumber is from DFT's curvature along a direction that the optimiser's model gave, so its size is a lower limit. Atoms' moments are Hirshfeld's. Where a molecule has no bound empty level, its LUMO is a state of its box. A d band's centre is taken from 10 eV below the Fermi level to 5 eV above. The dipole is the whole cell's, and is positive where its positive end is on top. Lists of vibrations hold the other atoms still, and so can give a smaller imaginary one. Positions are those of the molecule and the atoms that hold it, with the vacuum along +z."}, "known_errors": ["This method's transition states missed our check against measurements: r²SCAN+rVV10 put 18 of 19, mostly of small molecules on silicon and metals, lower against the gas than experiments do, and was off by 0.38 eV on average (76% of their mean size, or 3.7 decades in a rate at 250 °C), and rev-vdW-DF2 by 0.30 eV (59%). A second check judged r²SCAN+rVV10's mean errors by pass marks that we fixed beforehand. Its measurements are mostly of small molecules, and its desorptions mostly of weakly bound ones, near 200 K. The 55 free-energy barriers to desorption from metals were 22% off, mostly too high, which passes, but is no better than guessing one value for all (rev-vdW-DF2 was 30% off, mostly too low, and misses). Without Au and Ag r²SCAN+rVV10's error is 32%, which would miss. The 31 on bare oxides and graphite were 18% off, which passes (rev-vdW-DF2 was 29% off, and misses). The 20 prefactors of desorption were 1.5 decades off, mostly too high, which only just passes, but is no better than guessing one value for all. The 16 free-energy barriers to a first reaction on metals were 26% off, mostly too low, which misses (rev-vdW-DF2 was 26% off, mostly too low, and misses). The 14 free-energy barriers to a layer's decomposition on metals were 51% off, mostly too high, which misses, and is no better than guessing one value for all (rev-vdW-DF2 was 50% off, and misses). The worst was four times too high, in a perfect layer that left its fragments no free site, and 3 more layers gave no value. The 10 chances that a precursor reacts at a collision were 4.2 decades off, too high in 8, which misses, and is no better than guessing one value for all (rev-vdW-DF2 was 4.0 decades off, too high in 8, and misses). About half of those references are our estimates from the dose that saturates a face, whereas the calculation is for its best site. The 12 chances that H₂ or CH₄ reacts at a collision with a metal were 1.6 decades off, too high in 12, which passes (rev-vdW-DF2 was 1.0 decades off, too high in 10, and passes). The 43 full layers' densities were 27% off, which misses. On metals the outcome was right for 42 of 43 molecules that react on heating, and 18 of 27 that leave whole, which misses. Another 5 of its slowest cases hadn't ended. No rate was checked for a precursor of Mo, Ru or Hf, on a native oxide, or for any precursor on a layer.", "In r²SCAN+rVV10, 39 bound states moved by 0.02 eV on average (1% of the binding), and by 0.2 eV at most. The tops of 34 fastest reactions moved by 0.11 eV (11% of the barrier): four were lower by 0.1 to 0.5 eV, and three were higher, the worst by 0.8 and 1.2 eV. Once a slower reaction's top fell by 0.5 eV, which made it the fastest. Both searches share their potentials and their rules for sites, so they can miss the same path.", "Outside the rates, energies are electronic ones, extrapolated to no smearing, with no zero-point, thermal or entropy terms and no spin–orbit coupling. They hold for this slab and coverage, and the slab's size wasn't varied for this case.", "The face is one ideal slab, without steps, defects or impurities other than any that its description names, and it carries one such molecule in each cell.", "These are calculated steps on ideal slabs, and no forecast of whether or where a film grows, even where the methods agree. A rule that we built on such steps called 22 of 50 published cases of selective deposition rightly (44%), where always saying “no selectivity” gets 25.", "Our oxidised TiN ends in a closed, ordered layer, in which each O is bonded to three Ti, with no terminal OH or open Ti. In r²SCAN+rVV10 at 250 °C, eight inhibitors reacted 3 to 26 decades more slowly on it than on our amorphous TiO₂, so a real, disordered oxide on TiN may be far more reactive."], "doubts": ["The full, ordered layer is an idealised ending.", "The fragment is taken as given. By r²SCAN+rVV10 at 250 °C and 10 Pa it forms at 10^-7.3 s⁻¹ for each site. That first reaction has doubts of its own.", "Some of these results are doubtful; see the notes after them."], "binding": {"value": {"quantity": "adsorption energy, which is negative where it binds. With its sign turned it's the barrier to desorption, if none lies in the way of adsorption", "eV": {"r²SCAN+rVV10": -0.41, "optB88-vdW": -0.3, "rev-vdW-DF2": -0.34, "RPBE": -0.25}, "agreement": "The slab's 3 methods with dispersion agree on the sign, and span 0.11 eV, or 27% of r²SCAN+rVV10's value. RPBE, without dispersion, has the same sign as r²SCAN+rVV10."}, "held_by": "2 bonds between its H and the face's Ru", "shortest_distances_Å": {"its H to the face's Ru": 1.7}, "its_most_stretched_bond": "H–H, by 20%", "states": {"the surface alone": {"bonded_neighbours_Å": {"Ru113": "H94 1.58, C118 2.12, C119 2.13, C117 2.16, C120 2.17, C123 2.32, C122 2.35, O93 2.21, O91 2.24"}, "bader_charges_e": {"Ru113": 0.88}, "work_function_eV": 3.01, "d_band_centres_from_the_fermi_level_eV": {"Ru113": -1.57}, "dipole_e_Å": 1.5}, "the free molecule": {"bonded_neighbours_Å": {"H138": "H139 0.74", "H139": "H138 0.74"}, "bader_charges_e": {"H138": 0.0, "H139": 0.0}, "homo_lumo_gap_eV": {"r²SCAN+rVV10": 10.91}}, "the bound molecule": {"bonded_neighbours_Å": {"Ru113": "H94 1.60, H138 1.70, H139 1.70, O93 2.15, C118 2.17, C119 2.19, C120 2.21, C117 2.24, C123 2.27, C122 2.31", "H138": "H139 0.89, Ru113 1.70", "H139": "H138 0.89, Ru113 1.70"}, "bader_charges_e": {"Ru113": 0.8, "H138": 0.04, "H139": 0.0, "sum over the atoms from the gas": 0.04}, "work_function_eV": 2.5, "dipole_e_Å": 1.76}}, "vibrations": {"method": "r²SCAN+rVV10, harmonic, with imaginary wavenumbers written as negative", "moving_atoms": "H2O", "zero_point_energy_less_the_reactants_eV": 0.18, "wavenumbers_per_cm": [2601, 1854, 1122, 706, 592, 491, 453, 422, 402]}, "positions_Å": "Ru113 2.40 7.70 17.51; H138 2.22 9.33 17.08; H139 1.40 8.99 17.02"}, "reactions": [{"sort": "displacement of the fragment's cymene", "equation": "RuH(cymene)* + H₂ → RuH(H₂)* + cymene, with the co-reactant's H–H bond parted", "reacting_bonds": {"where_the_path's_search_began": "at the grafted Ru", "bonds_to_form": ["Ru113–H139"], "bonds_to_break": ["Ru113–C117", "Ru113–C118", "Ru113–C119", "Ru113–C120", "Ru113–C122", "Ru113–C123"], "pairs_that_the_search_drew_together": ["Ru113–H138"], "bonds_free_to_break_or_stay": ["H138–H139"]}, "outcome": "One saddle was found on the path. After that the atoms had to be dragged into the product's bonding, and fell out of it when they were let go, so the path's end is no minimum. The path's end lies 0.20 eV above the saddle, so the whole step needs more than its barrier.", "doubts": ["Some of these results are doubtful; see the notes after them."], "values": [{"quantity": "barrier, from the bound molecule to the highest saddle", "eV": {"r²SCAN+rVV10": 1.16, "optB88-vdW": 1.09, "rev-vdW-DF2": 1.3, "RPBE": 1.29}, "agreement": "The slab's 3 methods with dispersion span 0.21 eV, or 18% of r²SCAN+rVV10's value."}, {"quantity": "energy of the highest saddle, from the reactants apart", "eV": {"r²SCAN+rVV10": 0.76, "optB88-vdW": 0.79, "rev-vdW-DF2": 0.95, "RPBE": 1.04}, "agreement": "The slab's 3 methods with dispersion agree on the sign, and span 0.19 eV, or 25% of r²SCAN+rVV10's value. RPBE, without dispersion, has the same sign as r²SCAN+rVV10."}, {"quantity": "reaction energy with the by-product in the gas, from the reactants apart", "eV": {"r²SCAN+rVV10": 1.52, "optB88-vdW": 1.61, "rev-vdW-DF2": 1.48, "RPBE": 0.04}, "agreement": "The slab's 3 methods with dispersion agree on the sign, and span 0.13 eV, or 9% of r²SCAN+rVV10's value. RPBE, without dispersion, has the same sign as r²SCAN+rVV10."}], "notes": ["Where two minima follow each other on the path, the saddle between them wasn't located. They can differ in conformation or in bonding."], "states": [{"state": "the path's start", "is": "a minimum", "energy_eV": 0.61, "lengths_Å": {"Ru113–H139": 3.83, "Ru113–C117": 3.08, "Ru113–C118": 2.2, "Ru113–C119": 2.18, "Ru113–C120": 3.15, "Ru113–C122": 3.79, "Ru113–C123": 3.74, "Ru113–H138": 3.18, "H138–H139": 0.75}, "other_bonds_since_the_reactants": "O90–Ru113 formed, and O93–Ru113 parted"}, {"state": "the saddle", "is": "a saddle", "energy_eV": 0.76, "lengths_Å": {"Ru113–H139": 2.37, "Ru113–C117": 3.13, "Ru113–C118": 2.24, "Ru113–C119": 2.22, "Ru113–C120": 3.15, "Ru113–C122": 3.8, "Ru113–C123": 3.78, "Ru113–H138": 1.96, "H138–H139": 0.79}, "angles_deg": {"C117–Ru113–H139": 130, "C118–Ru113–H139": 110, "C119–Ru113–H139": 78, "C120–Ru113–H139": 81, "C122–Ru113–H139": 101, "C123–Ru113–H139": 121, "H138–H139–Ru113": 50}, "imaginary_wavenumber_per_cm": 357, "bonded_neighbours_Å": {"Ru113": "H94 1.58, H138 1.96, O91 2.12, O90 2.38, C119 2.22, C118 2.24", "C117": "C123 1.38, C118 1.43, C115 1.51", "C118": "H131 1.08, C117 1.43, C119 1.43, Ru113 2.24", "C119": "H132 1.09, C120 1.43, C118 1.43, Ru113 2.22", "C120": "C122 1.37, C119 1.43, C121 1.49", "C122": "H136 1.09, C120 1.37, C123 1.41", "C123": "H137 1.09, C117 1.38, C122 1.41", "H138": "H139 0.79, Ru113 1.96", "H139": "H138 0.79"}, "bader_charges_e": {"Ru113": 0.69, "C117": -0.01, "C118": -0.1, "C119": -0.12, "C120": 0.01, "C122": -0.07, "C123": -0.02, "H138": 0.03, "H139": -0.08}, "moments_muB": {"cell": 0.97, "Ru113": 0.91, "C117": -0.01, "C118": 0.0, "C119": 0.0, "C120": 0.02, "C122": -0.01, "C123": 0.01, "H138": 0.02, "H139": 0.05}, "work_function_eV": 3.98, "dipole_e_Å": 0.99, "other_bonds_since_the_reactants": "O90–Ru113 formed, and O93–Ru113 parted"}, {"state": "intermediate 1", "is": "a minimum", "energy_eV": -0.23, "lengths_Å": {"Ru113–H139": 1.56, "Ru113–C117": 3.24, "Ru113–C118": 2.32, "Ru113–C119": 2.27, "Ru113–C120": 3.17, "Ru113–C122": 3.85, "Ru113–C123": 3.87, "Ru113–H138": 1.62, "H138–H139": 1.8}, "bonded_neighbours_Å": {"Ru113": "H139 1.56, H138 1.62, H94 1.63, O91 2.12, O90 2.21, C119 2.27, C118 2.32", "C117": "C123 1.38, C118 1.42, C115 1.51", "C118": "H131 1.08, C119 1.42, C117 1.42, Ru113 2.32", "C119": "H132 1.08, C118 1.42, C120 1.43, Ru113 2.27", "C120": "C122 1.37, C119 1.43, C121 1.49", "C122": "H136 1.09, C120 1.37, C123 1.41", "C123": "H137 1.09, C117 1.38, C122 1.41", "H138": "H94 0.98, Ru113 1.62", "H139": "Ru113 1.56"}, "bader_charges_e": {"Ru113": 0.86, "C117": 0.01, "C118": -0.09, "C119": -0.07, "C120": 0.01, "C122": -0.06, "C123": -0.01, "H138": 0.0, "H139": -0.15}, "work_function_eV": 3.42, "dipole_e_Å": 1.28, "other_bonds_since_the_reactants": "O90–Ru113 and H94–H138 formed"}, {"state": "the path's end", "is": "no minimum, but the point to which the atoms were dragged", "energy_eV": 0.95, "lengths_Å": {"Ru113–H139": 1.59, "Ru113–C117": 4.15, "Ru113–C118": 3.68, "Ru113–C119": 3.75, "Ru113–C120": 4.27, "Ru113–C122": 4.66, "Ru113–C123": 4.6, "Ru113–H138": 1.62, "H138–H139": 1.85}, "other_bonds_since_the_reactants": "O90–Ru113 and H94–H138 formed"}, {"state": "the surface after the step", "is": "a minimum", "lengths_Å": {"Ru113–H139": 1.59, "Ru113–H138": 1.62, "H138–H139": 1.86}, "bonded_neighbours_Å": {"Ru113": "H139 1.59, H138 1.62, H94 1.64, O91 2.08, O90 2.15, O93 2.34", "H138": "H94 0.98, Ru113 1.62", "H139": "Ru113 1.59"}, "bader_charges_e": {"Ru113": 0.81, "H138": 0.0, "H139": -0.22}, "work_function_eV": 3.87, "dipole_e_Å": 1.05, "other_bonds_since_the_reactants": "O90–Ru113 and H94–H138 formed"}, {"state": "the leaving gas", "is": "a molecule of C₁₀H₁₄", "bonded_neighbours_Å": {"C117": "C123 1.39, C118 1.40, C115 1.51", "C118": "H131 1.08, C119 1.39, C117 1.40", "C119": "H132 1.09, C118 1.39, C120 1.40", "C120": "C122 1.39, C119 1.40, C121 1.50", "C122": "H136 1.08, C123 1.39, C120 1.39", "C123": "H137 1.09, C122 1.39, C117 1.39"}, "bader_charges_e": {"C117": -0.02, "C118": -0.03, "C119": -0.02, "C120": 0.0, "C122": -0.02, "C123": -0.03}, "homo_lumo_gap_eV": {"r²SCAN+rVV10": 4.97}}], "vibrations_at_its_top": {"method": "r²SCAN+rVV10, harmonic, with imaginary wavenumbers written as negative", "moving_atoms": "C10H17Ru", "zero_point_energy_less_the_reactants_eV": 0.05, "wavenumbers_per_cm": [3561, 3173, 3139, 3121, 3109, 3099, 3093, 3086, 3085, 3075, 3050, 3017, 3011, 3007, 2988, 2037, 1609, 1578, 1501, 1492, 1483, 1477, 1473, 1469, 1465, 1402, 1398, 1391, 1378, 1367, 1336, 1326, 1302, 1230, 1209, 1179, 1149, 1131, 1099, 1058, 1054, 1035, 995, 963, 950, 925, 921, 900, 873, 855, 834, 805, 794, 727, 686, 678, 632, 605, 562, 510, 483, 454, 438, 417, 355, 339, 298, 292, 273, 263, 233, 204, 174, 145, 134, 120, 107, 99, 88, 53, 53, 36, 33, -369]}, "positions_Å": {"the saddle": "O90 -0.02 5.94 15.32; O91 0.00 8.99 15.31; H94 1.00 8.89 17.71; Ru113 0.42 7.65 16.91; C114 4.32 4.69 19.33; C115 3.69 5.53 18.21; C116 4.25 6.95 18.24; C117 2.18 5.44 18.26; C118 1.38 6.58 18.61; C119 -0.04 6.43 18.70; C120 -0.65 5.16 18.50; C121 -2.13 5.02 18.65; C122 0.16 4.09 18.20; C123 1.56 4.23 18.06; H124 4.04 5.09 20.31; H125 5.41 4.71 19.26; H126 3.99 3.65 19.29; H127 3.99 5.08 17.25; H128 4.10 7.41 19.22; H129 5.32 6.92 18.04; H130 3.78 7.58 17.49; H131 1.87 7.39 19.13; H132 -0.60 7.17 19.27; H133 -2.49 5.52 19.56; H134 -2.44 3.97 18.68; H135 -2.65 5.48 17.80; H136 -0.29 3.09 18.15; H137 2.15 3.36 17.80; H138 -0.97 8.84 17.63; H139 -1.69 8.52 17.57", "the surface after the step": "O90 0.02 6.01 15.33; O91 0.01 8.92 15.32; O93 2.53 7.45 15.30; H94 1.55 8.55 17.64; Ru113 0.67 7.52 16.71; H138 0.60 8.73 17.79; H139 -0.71 7.44 17.49"}, "notes_on_the_results": {"doubts": ["The path's start lies 0.68 eV above the adsorbed complex. No path up to it was converged, so a higher saddle may lie there.", "At the path's start Ru113–C117, Ru113–C120, Ru113–C122 and Ru113–C123 parted already. No saddle was located for that, and one may lie higher.", "In the saddle the molecule comes within 2.6 Å of its periodic image, so the values are those of a crowded layer."]}}, {"sort": "scission of its H–H bond across the fragment's bond to the face", "equation": "RuH(cymene)* + H₂ → RuH₂(cymene)* + H*, with that H on an atom that held the fragment", "reacting_bonds": {"where_the_path's_search_began": "with its hydrogen going to an O atom bonded to one Ru and three Ti", "bonds_to_form": ["H139–O91", "Ru113–H138"], "bonds_to_break": ["H138–H139"], "bonds_free_to_break_or_stay": ["Ru113–O91"]}, "outcome": "Two saddles were found on the path.", "values": [{"quantity": "barrier, from the bound molecule to the highest later saddle", "eV": {"r²SCAN+rVV10": 0.35, "optB88-vdW": 0.35, "rev-vdW-DF2": 0.33, "RPBE": 0.3}, "agreement": "The slab's 3 methods with dispersion span 0.02 eV, or 6% of r²SCAN+rVV10's value."}, {"quantity": "energy of the highest later saddle, from the reactants apart", "eV": {"r²SCAN+rVV10": -0.06, "optB88-vdW": 0.05, "rev-vdW-DF2": -0.01, "RPBE": 0.05}, "agreement": "The slab's 3 methods with dispersion disagree on the sign, and span 0.11 eV, about a value near zero. RPBE, without dispersion, has the opposite sign to r²SCAN+rVV10."}, {"quantity": "energy of an earlier saddle, which the molecule crosses as it binds, from the reactants apart", "eV": {"r²SCAN+rVV10": 0.22, "optB88-vdW": 0.21, "rev-vdW-DF2": 0.24, "RPBE": 0.28}, "agreement": "The slab's 3 methods with dispersion agree on the sign, and span 0.03 eV, or 14% of r²SCAN+rVV10's value. RPBE, without dispersion, has the same sign as r²SCAN+rVV10."}, {"quantity": "reaction energy with all the products on the surface, from the reactants apart", "eV": {"r²SCAN+rVV10": -0.13, "optB88-vdW": -0.01, "rev-vdW-DF2": -0.07, "RPBE": -0.06}, "agreement": "The slab's 3 methods with dispersion agree on the sign, and span 0.12 eV, or 92% of r²SCAN+rVV10's value. RPBE, without dispersion, has the same sign as r²SCAN+rVV10."}], "states": [{"state": "saddle 2", "is": "a saddle", "energy_eV": -0.05, "lengths_Å": {"H139–O91": 1.26, "Ru113–H138": 1.66, "H138–H139": 1.03, "Ru113–O91": 3.22}, "angles_deg": {"H138–H139–O91": 156, "Ru113–O91–H139": 21, "H139–H138–Ru113": 100, "O91–Ru113–H138": 41}, "imaginary_wavenumber_per_cm": 896, "bonded_neighbours_Å": {"O91": "H139 1.26, Ti80 2.05, Ti77 2.05, Ti79 2.06", "Ru113": "H94 1.59, H138 1.66, C119 2.14, C120 2.16, C118 2.18, C117 2.26, C123 2.28, C122 2.30, O93 2.19", "H138": "Ru113 1.66", "H139": "O91 1.26"}, "bader_charges_e": {"O91": -1.27, "Ru113": 0.77, "H138": -0.25, "H139": 0.4, "sum over the atoms from the gas": 0.16}, "work_function_eV": 3.09, "dipole_e_Å": 1.45}, {"state": "the path's end", "is": "a minimum", "energy_eV": -0.13, "lengths_Å": {"H139–O91": 1.03, "Ru113–H138": 1.63, "H138–H139": 1.36, "Ru113–O91": 3.32}, "bonded_neighbours_Å": {"O91": "H139 1.03, Ti80 2.09, Ti77 2.09, Ti79 2.10", "Ru113": "H94 1.60, H138 1.63, C119 2.13, C120 2.16, C118 2.17, C123 2.28, C117 2.29, C122 2.30, O93 2.22", "H138": "Ru113 1.63", "H139": "O91 1.03"}, "bader_charges_e": {"O91": -1.33, "Ru113": 0.72, "H138": -0.27, "H139": 0.57, "sum over the atoms from the gas": 0.29}, "work_function_eV": 3.44, "dipole_e_Å": 1.27}], "notes_on_the_results": {"doubts": ["The bound molecule, or a like form of it, lies on its path, past a saddle at +0.22 eV in r²SCAN+rVV10. That saddle counts in the rate from the gas and in desorption, though another way in might be lower. The top that is given is the highest after it, and its vibrations are estimated."]}}, {"sort": "transfer of its hydrogen to the fragment's cymene", "equation": "RuH(cymene)* + H₂ → RuH₂(cymene·H)*, with further changes of bonds", "reacting_bonds": {"where_the_path's_search_began": "with its hydrogen going to a C atom bonded to three C and one Ru", "bonds_to_form": ["H139–C120", "Ru113–H138"], "bonds_to_break": ["H138–H139"], "bonds_free_to_break_or_stay": ["Ru113–C120"]}, "outcome": "One saddle was found on the path.", "doubts": ["Some of these results are doubtful; see the notes after them."], "values": [{"quantity": "barrier, from the bound molecule to the highest saddle", "eV": {"r²SCAN+rVV10": 2.35, "optB88-vdW": 2.26, "rev-vdW-DF2": 2.21, "RPBE": 2.0}, "agreement": "The slab's 3 methods with dispersion span 0.14 eV, or 6% of r²SCAN+rVV10's value."}, {"quantity": "energy of the highest saddle, from the reactants apart", "eV": {"r²SCAN+rVV10": 1.94, "optB88-vdW": 1.95, "rev-vdW-DF2": 1.87, "RPBE": 1.74}, "agreement": "The slab's 3 methods with dispersion agree on the sign, and span 0.08 eV, or 4% of r²SCAN+rVV10's value. RPBE, without dispersion, has the same sign as r²SCAN+rVV10."}, {"quantity": "reaction energy with all the products on the surface, from the reactants apart", "eV": {"r²SCAN+rVV10": 0.39, "optB88-vdW": 0.52, "rev-vdW-DF2": 0.5, "RPBE": 0.34}, "agreement": "The slab's 3 methods with dispersion agree on the sign, and span 0.13 eV, or 33% of r²SCAN+rVV10's value. RPBE, without dispersion, has the same sign as r²SCAN+rVV10."}], "states": [{"state": "the saddle", "is": "a saddle", "energy_eV": 1.94, "lengths_Å": {"H139–C120": 1.62, "Ru113–H138": 1.6, "H138–H139": 1.17, "Ru113–C120": 2.32}, "angles_deg": {"H138–H139–C120": 121, "Ru113–C120–H139": 47, "H139–H138–Ru113": 74, "C120–Ru113–H138": 75}, "imaginary_wavenumber_per_cm": 957, "bonded_neighbours_Å": {"Ru113": "H138 1.60, H94 1.63, H139 1.71, O93 2.06, C118 2.10, C119 2.11, C117 2.18, C120 2.32", "C120": "C119 1.46, C122 1.48, C121 1.51, Ru113 2.32", "H138": "Ru113 1.60", "H139": "Ru113 1.71"}, "bader_charges_e": {"Ru113": 0.81, "C120": -0.05, "H138": 0.02, "H139": 0.02, "sum over the atoms from the gas": 0.04}, "work_function_eV": 2.93, "dipole_e_Å": 1.54, "other_bonds_since_the_reactants": "O91–Ru113, Ru113–C122 and Ru113–C123 parted"}, {"state": "the path's end", "is": "a minimum", "energy_eV": 0.39, "lengths_Å": {"H139–C120": 1.1, "Ru113–H138": 1.71, "H138–H139": 3.85, "Ru113–C120": 3.12}, "bonded_neighbours_Å": {"Ru113": "H94 1.56, H138 1.71, C118 2.04, C119 2.14, C117 2.26, O93 2.19, O91 2.19", "C120": "H139 1.10, C122 1.49, C119 1.52, C121 1.54", "H138": "C117 1.26, Ru113 1.71", "H139": "C120 1.10"}, "bader_charges_e": {"Ru113": 0.87, "C120": 0.07, "H138": -0.02, "H139": 0.03, "sum over the atoms from the gas": 0.01}, "work_function_eV": 3.25, "dipole_e_Å": 1.37, "other_bonds_since_the_reactants": "C117–H138 formed, and Ru113–C122 and Ru113–C123 parted"}], "notes_on_the_results": {"doubts": ["The path's start lies 1.22 eV above the adsorbed complex. No path up to it was converged, so a higher saddle may lie there.", "By the path's end, C117–H138 formed too. The energies include that."]}}], "rates": {"about": "Rates are by transition-state theory, from each named method's energies on r²SCAN+rVV10's structures, with a value for each temperature. The spread is the range of the methods' logarithms. rev-vdW-DF2 and optB88-vdW are close kin, so their agreement shows little. Gases are ideal, with their translation, rigid rotation, symmetry number and spin. Calculated vibrations are r²SCAN+rVV10's harmonic ones, of the whole molecule and of the surface's light atoms that it engages. A small imaginary one counts as real, and any under 50 cm⁻¹ is raised to that. Estimated vibrations come from a rule of ours, which turns a gas's rigid motions into soft vibrations and is fitted to calculated ones, so their prefactors are only typical ones. On 919 calculated states, most of them outside that fit, it misses the free energy's thermal part by 12% on average (about 13-fold in a rate at 280 °C), and by far more with bulky ligands, so it's shifted to match a like calculated state where there is one. Where H₂ meets a precursor's fragment, the estimate for a top or an added product is instead the median of the like calculated ones, which misses those by 7% on average. Every site is taken to cover 0.2 nm², to match the calculated one, to ignore its neighbours and to trap each molecule that strikes it while it's empty. Desorption follows from that by detailed balance. Where an earlier saddle lies between the gas and the bound molecule, desorption has to cross that too. “At once” marks a constant over kT/h, about 10¹³ s⁻¹, where this theory fails and no spread is given. A reaction's rate is how fast an unreacted site is converted for good, if that were its only reaction. A product can fall back until its by-product leaves, or until a further step uses it up, which is assumed to take a second. Only the time that a site spends unreacted is counted, so a rate can exceed that step's. The rate includes the wait for a molecule, so it can't exceed the collisions, and methods that all reach that limit may still differ on the barrier. Tunnelling, other conformers and a weakly bound molecule's free gliding are left out, so the spread isn't the whole error. These are single steps on an ideal face, and not rates of growth.", "celsius": [150, 250, 350, 450], "gas_pressure_Pa": 10, "log10_collisions_with_a_site_per_second": [5.3, 5.2, 5.2, 5.1], "the_whole_molecule": {"vibrations": "calculated", "entropy_of_adsorption_J_per_mol_K_at_250_C_and_1_bar": -128, "desorption": {"log10_prefactor_per_second_at_250_C": 14.5, "arrhenius_activation_energy_eV_at_250_C": {"r²SCAN+rVV10": 0.6, "rev-vdW-DF2": 0.56, "optB88-vdW": 0.49}, "log10_rate_constant_per_second": {"r²SCAN+rVV10": [7.3, 8.7, 9.6, 10.3], "rev-vdW-DF2": [7.8, 9.1, 10.0, 10.6], "optB88-vdW": [8.7, 9.8, 10.6, 11.1], "spread": [1.4, 1.1, 1.0, 0.8]}}, "log10_share_of_sites_taken_if_it_did_not_react": {"r²SCAN+rVV10": [-6.9, -7.6, -8.1, -8.5], "rev-vdW-DF2": [-7.6, -8.2, -8.6, -8.9], "optB88-vdW": [-8.1, -8.6, -8.9, -9.2], "spread": [1.2, 1.0, 0.8, 0.7]}}, "reactions": [{"equation": "RuH(cymene)* + H₂ → RuH(H₂)* + cymene, with the co-reactant's H–H bond parted", "vibrations": "calculated", "over_its_transition_state_from_the_bound_molecule": {"log10_prefactor_per_second_at_250_C": 14.6, "arrhenius_activation_energy_eV_at_250_C": {"r²SCAN+rVV10": 1.11, "rev-vdW-DF2": 1.25, "optB88-vdW": 1.04}, "log10_rate_constant_per_second": {"r²SCAN+rVV10": [1.4, 3.9, 5.6, 6.9], "rev-vdW-DF2": [-0.2, 2.6, 4.5, 6.0], "optB88-vdW": [2.2, 4.6, 6.2, 7.4], "spread": [2.4, 2.0, 1.7, 1.4]}}, "log10_chance_that_a_colliding_molecule_reacts_before_it_leaves": {"r²SCAN+rVV10": [-13.8, -10.4, -8.2, -6.9], "rev-vdW-DF2": [-13.5, -10.9, -9.3, -8.1], "optB88-vdW": [-14.9, -11.3, -8.8, -7.3], "spread": [1.4, 0.9, 1.1, 1.2]}, "log10_rate_per_site_per_second_if_it_were_the_only_reaction": {"r²SCAN+rVV10": [-8.6, -5.2, -3.0, -1.7], "rev-vdW-DF2": [-8.3, -5.7, -4.1, -3.0], "optB88-vdW": [-9.7, -6.1, -3.7, -2.1], "spread": [1.4, 0.9, 1.1, 1.3]}}, {"equation": "RuH(cymene)* + H₂ → RuH₂(cymene)* + H*, with that H on an atom that held the fragment", "note": "By r²SCAN+rVV10 at 150 °C its product mostly falls back, so its rate rests on the assumed further step, and would be higher if that is quicker.", "vibrations": "calculated and estimated", "over_its_transition_state_from_the_bound_molecule": {"log10_prefactor_per_second_at_250_C": 13.2, "log10_rate_constant_per_second": {"r²SCAN+rVV10": [9.6, 10.3, 10.7, 11.1], "rev-vdW-DF2": [9.8, 10.5, 10.9, 11.3], "optB88-vdW": [9.6, 10.3, 10.7, 11.1], "spread": [0.2, 0.2, 0.2, 0.2]}}, "log10_rate_per_site_per_second_if_it_were_the_only_reaction": {"r²SCAN+rVV10": [-10.8, -10.8, -10.7, -10.7], "rev-vdW-DF2": [-11.5, -11.3, -11.2, -11.1], "optB88-vdW": [-12.1, -11.8, -11.6, -11.5], "spread": [1.3, 1.0, 0.9, 0.8]}}, {"equation": "RuH(cymene)* + H₂ → RuH₂(cymene·H)*, with further changes of bonds", "note": "By r²SCAN+rVV10 at 350 °C its product mostly falls back, so its rate rests on the assumed further step, and would be higher if that is quicker.", "vibrations": "calculated and estimated", "over_its_transition_state_from_the_bound_molecule": {"log10_prefactor_per_second_at_250_C": 13.2, "log10_rate_constant_per_second": {"r²SCAN+rVV10": [-14.2, -9.0, -5.4, -2.8], "rev-vdW-DF2": [-12.6, -7.7, -4.3, -1.9], "optB88-vdW": [-13.1, -8.1, -4.7, -2.2], "spread": [1.6, 1.3, 1.1, 0.9]}}, "log10_rate_per_site_per_second_if_it_were_the_only_reaction": {"r²SCAN+rVV10": [-21.1, -16.6, -14.9, -14.3], "rev-vdW-DF2": [-20.2, -16.8, -15.8, -15.1], "optB88-vdW": [-21.2, -17.2, -16.0, -15.2], "spread": [1.0, 0.6, 1.1, 0.9]}}]}, "notes_on_the_results": {"doubts": ["The face has rearranged under the bound molecule, in that 1 of its Ru–O bonds parted. The binding includes that, and no barrier to it was searched for.", "The bound molecule has a bond far longer than in the gas (H–H, by 20%), so it's only loosely called whole."]}, "run_times": ["r²SCAN+rVV10 relaxation, with the learned potential PET-MAD choosing the steps, 13 runs (115 to 139 atoms): 162 to 813 s each on 16 vCPUs (AMD EPYC, Intel Xeon).", "r²SCAN+rVV10 single point, with a search for lower electronic states, 25 runs (115 to 139 atoms): 662 to 2,194 s each on 16 vCPUs (AMD EPYC, Intel Xeon).", "r²SCAN+rVV10 relaxation of a molecule in the DFT code, with the learned potential PET-MAD choosing the steps, 2 runs (2 to 24 atoms): 13 to 60 s each on 8 vCPUs (AMD EPYC, Intel Xeon).", "r²SCAN+rVV10 single point of a molecule in the DFT code, with a search for lower electronic states, 2 runs (2 to 24 atoms): 18 to 112 s each on 8 vCPUs (AMD EPYC, Intel Xeon).", "search for the step's paths with the learned potential PET-MAD and D3(BJ), 3 runs (139 atoms): 8,160 to 10,047 s each on 16 vCPUs (AMD EPYC, Intel Xeon).", "r²SCAN+rVV10 search for saddles and their ends in the DFT code, with the learned potential PET-MAD choosing the steps, 4 runs (139 atoms): 3,699 to 16,301 s each on 32 vCPUs (AMD EPYC, Intel Xeon).", "anneals by molecular dynamics, and relaxations with a learned potential, and not DFT, 3 runs (115 to 139 atoms): 32 to 50 s each on one shared H100.", "rev-vdW-DF2 single point of a molecule in the DFT code, with a search for lower electronic states, 2 runs (2 to 24 atoms): 10 to 69 s each on 8 vCPUs (AMD EPYC, Intel Xeon).", "optB88-vdW single point of a molecule in the DFT code, with a search for lower electronic states, 2 runs (2 to 24 atoms): 10 to 77 s each on 8 vCPUs (AMD EPYC, Intel Xeon).", "RPBE single point of a molecule in the DFT code, with a search for lower electronic states, 2 runs (2 to 24 atoms): 6 to 41 s each on 8 vCPUs (AMD EPYC, Intel Xeon).", "rev-vdW-DF2 single point, with a search for lower electronic states (137 atoms): 483 s on 16 vCPUs (Intel Xeon).", "optB88-vdW single point, with a search for lower electronic states (137 atoms): 387 s on 16 vCPUs (AMD EPYC).", "RPBE single point, with a search for lower electronic states (137 atoms): 359 s on 16 vCPUs (AMD EPYC).", "rev-vdW-DF2 single points on 3 structures in the DFT code, with a search for lower electronic states (139 atoms): 1,679 s on 16 vCPUs (Intel Xeon).", "optB88-vdW single points on 3 structures in the DFT code, with a search for lower electronic states (139 atoms): 1,082 s on 16 vCPUs (AMD EPYC).", "RPBE single points on 3 structures in the DFT code, with a search for lower electronic states (139 atoms): 1,668 s on 16 vCPUs (Intel Xeon).", "rev-vdW-DF2 single points on 5 structures in the DFT code, with a search for lower electronic states (139 atoms): 1,787 s on 16 vCPUs (AMD EPYC).", "optB88-vdW single points on 5 structures in the DFT code, with a search for lower electronic states (139 atoms): 1,996 s on 16 vCPUs (AMD EPYC).", "RPBE single points on 5 structures in the DFT code, with a search for lower electronic states (139 atoms): 2,668 s on 16 vCPUs (Intel Xeon).", "r²SCAN+rVV10 single point, with a search for lower electronic states, 4 runs (139 atoms): 266 to 667 s each on 32 vCPUs (AMD EPYC, Intel Xeon).", "rev-vdW-DF2 single points on 4 structures in the DFT code, with a search for lower electronic states (139 atoms): 879 s on 32 vCPUs (AMD EPYC).", "optB88-vdW single points on 4 structures in the DFT code, with a search for lower electronic states (139 atoms): 1,001 s on 32 vCPUs (AMD EPYC).", "RPBE single points on 4 structures in the DFT code, with a search for lower electronic states (139 atoms): 1,491 s on 32 vCPUs (Intel Xeon).", "r²SCAN+rVV10 force constants by finite differences in the DFT code, 9 runs (115 to 139 atoms): 324 to 9,165 s each on 16 vCPUs (AMD EPYC, Intel Xeon).", "r²SCAN+rVV10 force constants by finite differences in the DFT code, 2 runs (2 to 24 atoms): 25 to 1,018 s each on 8 vCPUs (AMD EPYC).", "r²SCAN+rVV10 force constants by finite differences in the DFT code, 2 runs (139 atoms): 7,447 to 9,016 s each on 32 vCPUs (Intel Xeon)."]}